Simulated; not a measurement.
{"formula": "La2CuO4", "space_group": "Cmce", "property": "shifts of the vibrations at Γ with pressure", "method": {"name": "harmonic modes at Γ, from force constants by displacements in r²SCAN, in cells with 2% less and more volume, with the shape and atoms relaxed, in the same magnetic order", "program": "The DFT code, with our own scripts for the modes and their slopes", "known_error": "We haven't tested a magnet's slopes against measurement, but in 14 insulators without moments, half of 62 measured slopes, all under 10 cm⁻¹ per GPa, were met within 0.4."}, "notes": ["A Grüneisen parameter is −d ln ν/d ln V, and a slope is that times the frequency over the bulk modulus, both at zero pressure and 0 K.", "In our tests, two codes' Grüneisen parameters differed by up to 0.15 for lines above 170 cm⁻¹, and mostly by up to 0.4 for those from 90 to 150, and none under 90 was compared. For a line near 90 cm⁻¹ that pressure softens fast, they were −5.9 and −4.4.", "Polar modes are taken at their transverse frequencies.", "Wavevectors q are in the reciprocal axes of the conventional cell.", "The remaining notes are on the crystal's structure and ground state.", "A real form can lie above another if it is made at high pressure or temperature. DFT can also misrank two forms, as r²SCAN puts rutile above anatase, and hcp Co above bcc.", "r²SCAN can choose the wrong magnetic order, or give one to a crystal that really has none."], "caution": "Some of these results are doubtful; see the notes after them.", "structure": {"cell": {"a": 5.324, "b": 13.143, "c": 5.454}, "sites": [["La", "8f", 0, 0.1389, 0.4888], ["Cu", "4a", 0, 0, 0], ["O", "8e", 0.25, 0.4901, 0.25], ["O", "8f", 0, 0.1856, 0.0517]], "relaxed_in": "r²SCAN", "starting_structure": "a measured one from the Crystallography Open Database"}, "values": {"highest_mode_slope_cm-1_per_GPa": 11.8, "highest_mode_gruneisen_parameter": 2.35, "least_gruneisen_parameter_of_modes_from_50_cm-1": -3.13, "modes": [{"frequency_cm-1": 66, "symmetry": "B1g", "allowed_in": "Raman", "gruneisen_parameter": 8.7, "slope_cm-1_per_GPa": 4.4, "kinetic_energy_and_motion": "La 83%, O 17%"}, {"frequency_cm-1": 74, "symmetry": "Au", "allowed_in": "neither Raman nor infrared", "gruneisen_parameter": 6.6, "slope_cm-1_per_GPa": 3.8, "kinetic_energy_and_motion": "La 52%, O 48%"}, {"frequency_cm-1": 77, "symmetry": "B3u", "allowed_in": "infrared", "gruneisen_parameter": 13.9, "slope_cm-1_per_GPa": 8.1, "kinetic_energy_and_motion": "O 89%"}, {"frequency_cm-1": 100, "symmetry": "B2g", "allowed_in": "Raman", "gruneisen_parameter": 4.0, "slope_cm-1_per_GPa": 3.0, "kinetic_energy_and_motion": "La 84%, O 16%"}, {"frequency_cm-1": 105, "symmetry": "B3g", "allowed_in": "Raman", "gruneisen_parameter": 0.1, "slope_cm-1_per_GPa": 0.1, "kinetic_energy_and_motion": "La 100%"}, {"frequency_cm-1": 115, "symmetry": "B1u", "allowed_in": "infrared", "gruneisen_parameter": 2.0, "slope_cm-1_per_GPa": 1.8, "kinetic_energy_and_motion": "La 93%"}, {"frequency_cm-1": 132, "symmetry": "Ag", "allowed_in": "Raman", "gruneisen_parameter": 0.7, "slope_cm-1_per_GPa": 0.7, "kinetic_energy_and_motion": "La 99%"}, {"frequency_cm-1": 132, "symmetry": "B1g", "allowed_in": "Raman", "gruneisen_parameter": 2.8, "slope_cm-1_per_GPa": 2.8, "kinetic_energy_and_motion": "O 90%"}, {"frequency_cm-1": 134, "symmetry": "B2u", "allowed_in": "infrared", "gruneisen_parameter": 1.3, "slope_cm-1_per_GPa": 1.4, "kinetic_energy_and_motion": "Cu 57%, La 40%"}, {"frequency_cm-1": 146, "symmetry": "B3g", "allowed_in": "Raman", "gruneisen_parameter": 1.8, "slope_cm-1_per_GPa": 1.9, "kinetic_energy_and_motion": "La 95%"}, {"frequency_cm-1": 147, "symmetry": "B1u", "allowed_in": "infrared", "gruneisen_parameter": 0.8, "slope_cm-1_per_GPa": 0.9, "kinetic_energy_and_motion": "Cu 82%"}, {"frequency_cm-1": 152, "symmetry": "B2u", "allowed_in": "infrared", "gruneisen_parameter": 0.1, "slope_cm-1_per_GPa": 0.1, "kinetic_energy_and_motion": "La 71%, Cu 25%"}, {"frequency_cm-1": 157, "symmetry": "B1u", "allowed_in": "infrared", "gruneisen_parameter": 1.2, "slope_cm-1_per_GPa": 1.5, "kinetic_energy_and_motion": "Cu 65%, La 21%"}, {"frequency_cm-1": 160, "symmetry": "Au", "allowed_in": "neither Raman nor infrared", "gruneisen_parameter": 0.9, "slope_cm-1_per_GPa": 1.1, "kinetic_energy_and_motion": "O 58%, La 38%"}, {"frequency_cm-1": 161, "symmetry": "B3u", "allowed_in": "infrared", "gruneisen_parameter": 1.0, "slope_cm-1_per_GPa": 1.3, "kinetic_energy_and_motion": "Cu 57%, O 23%, La 20%"}, {"frequency_cm-1": 170, "symmetry": "Ag", "allowed_in": "Raman", "gruneisen_parameter": -3.13, "slope_cm-1_per_GPa": -4.0, "kinetic_energy_and_motion": "O 90%"}, {"frequency_cm-1": 203, "symmetry": "B1u", "allowed_in": "infrared", "gruneisen_parameter": -3.1, "slope_cm-1_per_GPa": -4.8, "kinetic_energy_and_motion": "O 88%"}, {"frequency_cm-1": 203, "symmetry": "B2g", "allowed_in": "Raman", "gruneisen_parameter": 1.94, "slope_cm-1_per_GPa": 3.0, "kinetic_energy_and_motion": "O 94%"}, {"frequency_cm-1": 207, "symmetry": "B1g", "allowed_in": "Raman", "gruneisen_parameter": 1.96, "slope_cm-1_per_GPa": 3.1, "kinetic_energy_and_motion": "O 92%"}, {"frequency_cm-1": 220, "symmetry": "B2u", "allowed_in": "infrared", "gruneisen_parameter": 2.4, "slope_cm-1_per_GPa": 4.0, "kinetic_energy_and_motion": "O 81%"}, {"frequency_cm-1": 224, "symmetry": "Ag", "allowed_in": "Raman", "gruneisen_parameter": 0.45, "slope_cm-1_per_GPa": 0.8, "kinetic_energy_and_motion": "La 69%, O 31%"}, {"frequency_cm-1": 233, "symmetry": "Au", "allowed_in": "neither Raman nor infrared", "gruneisen_parameter": 0.72, "slope_cm-1_per_GPa": 1.3, "kinetic_energy_and_motion": "O 93%"}, {"frequency_cm-1": 259, "symmetry": "Ag", "allowed_in": "Raman", "gruneisen_parameter": 0.66, "slope_cm-1_per_GPa": 1.3, "kinetic_energy_and_motion": "O 79%, La 21%"}, {"frequency_cm-1": 276, "symmetry": "B3g", "allowed_in": "Raman", "gruneisen_parameter": -0.84, "slope_cm-1_per_GPa": -1.8, "kinetic_energy_and_motion": "O 97%"}, {"frequency_cm-1": 304, "symmetry": "B2g", "allowed_in": "Raman", "gruneisen_parameter": 0.37, "slope_cm-1_per_GPa": 0.9, "kinetic_energy_and_motion": "O 90%"}, {"frequency_cm-1": 314, "symmetry": "B2u", "allowed_in": "infrared", "gruneisen_parameter": 0.82, "slope_cm-1_per_GPa": 1.9, "kinetic_energy_and_motion": "Cu 52%, O 47%"}, {"frequency_cm-1": 323, "symmetry": "Au", "allowed_in": "neither Raman nor infrared", "gruneisen_parameter": 1.82, "slope_cm-1_per_GPa": 4.5, "kinetic_energy_and_motion": "Cu 96%"}, {"frequency_cm-1": 331, "symmetry": "B3u", "allowed_in": "infrared", "gruneisen_parameter": 1.69, "slope_cm-1_per_GPa": 4.3, "kinetic_energy_and_motion": "O 86%"}, {"frequency_cm-1": 337, "symmetry": "B2u", "allowed_in": "infrared", "gruneisen_parameter": 0.44, "slope_cm-1_per_GPa": 1.1, "kinetic_energy_and_motion": "O 51%, Cu 42%"}, {"frequency_cm-1": 358, "symmetry": "B1u", "allowed_in": "infrared", "gruneisen_parameter": 1.07, "slope_cm-1_per_GPa": 2.9, "kinetic_energy_and_motion": "O 85%"}, {"frequency_cm-1": 360, "symmetry": "B3g", "allowed_in": "Raman", "gruneisen_parameter": 1.11, "slope_cm-1_per_GPa": 3.0, "kinetic_energy_and_motion": "O 99%"}, {"frequency_cm-1": 378, "symmetry": "B1u", "allowed_in": "infrared", "gruneisen_parameter": 1.8, "slope_cm-1_per_GPa": 5.2, "kinetic_energy_and_motion": "O 97%"}, {"frequency_cm-1": 402, "symmetry": "Ag", "allowed_in": "Raman", "gruneisen_parameter": 1.56, "slope_cm-1_per_GPa": 4.8, "kinetic_energy_and_motion": "O 99%"}, {"frequency_cm-1": 483, "symmetry": "B3g", "allowed_in": "Raman", "gruneisen_parameter": 0.72, "slope_cm-1_per_GPa": 2.6, "kinetic_energy_and_motion": "O 100%"}, {"frequency_cm-1": 483, "symmetry": "B1g", "allowed_in": "Raman", "gruneisen_parameter": 3.18, "slope_cm-1_per_GPa": 11.7, "kinetic_energy_and_motion": "O 100%; stretches Cu–O"}, {"frequency_cm-1": 485, "symmetry": "B2u", "allowed_in": "infrared", "gruneisen_parameter": 0.69, "slope_cm-1_per_GPa": 2.5, "kinetic_energy_and_motion": "O 98%"}, {"frequency_cm-1": 647, "symmetry": "B3g", "allowed_in": "Raman", "gruneisen_parameter": 1.95, "slope_cm-1_per_GPa": 9.6, "kinetic_energy_and_motion": "O 100%; stretches Cu–O"}, {"frequency_cm-1": 648, "symmetry": "B3u", "allowed_in": "infrared", "gruneisen_parameter": 2.58, "slope_cm-1_per_GPa": 12.7, "kinetic_energy_and_motion": "O 86%; stretches Cu–O"}, {"frequency_cm-1": 659, "symmetry": "B1u", "allowed_in": "infrared", "gruneisen_parameter": 2.35, "slope_cm-1_per_GPa": 11.8, "kinetic_energy_and_motion": "O 87%; stretches Cu–O"}], "bulk_modulus_GPa": 131, "percent_change_of_axes_for_1_percent_of_volume": {"a": 0.26, "b": 0.22, "c": 0.52}}, "measured": ["Measured: bulk modulus 114.5 GPa (polycrystal, 298 K, high-density powder samples).", "Measured: bulk modulus 112.5 GPa (orthorhombic, single crystal, 297 K, from single-crystal elastic constants, resonant ultrasound).", "Measured: bulk modulus 113 GPa (single crystal, 297 K, from measured elastic stiffnesses, parallelepiped resonance)."], "ground_state": {"method": "r²SCAN", "program": "dft", "energy_above_hull_meV_per_atom": 25, "magnetic_order": "antiferromagnetic"}, "notes_on_the_results": {"notes": ["Its harmonic spectrum, by frozen waves, has a mode of 21i cm⁻¹ at q = (0, 1, 1/4), so the crystal may distort at 0 K, and all of this is for the undistorted structure.", "The remaining notes are on the crystal's structure and ground state.", "The crystal lies 25 meV per atom above another structure of this formula, one from the Materials Project in space group I4/mmm.", "Without a U, the gap in r²SCAN of a compound with moments on an open d shell can be several times too narrow."]}, "run_times": {"this_property": ["r²SCAN relaxation in a fixed cell, 6 runs (14 atoms, 200 k-points, spin-polarised): from 17 s (1 step) to 44 s (5 steps) on 16 vCPUs (AMD EPYC), summing to 3.2 min.", "r²SCAN finite-difference Γ-point phonons with their ground state, 3 runs (14 atoms, 120 k-points, spin-polarised): 3.8 to 4.5 min each on 16 vCPUs (AMD EPYC), summing to 12 min.", "Together these used 4.2 vCPU-hours."]}}